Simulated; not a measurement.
{"material": "amorphous Lu₀.₆Sc₀.₄O₁.₅ on 4H-SiC", "family": "amorphous insulators on GaN and silicon carbide", "design": {"channel": "4H-SiC", "host": "Lu", "guest": "Sc", "share": 0.4, "nitrogen": 0}, "what": "band alignment of amorphous Lu₀.₆Sc₀.₄O₁.₅ on 4H-SiC(0001)", "method": "The line-up is the mean of 10 stacks in r²SCAN, and the insulator's edges are the median of 6 vibrating cells in dielectric-dependent PBE0. All were quenched with the learned potential PET-MAD. The channel's edges are HSE06's, with spin–orbit coupling. The code is our DFT code, but for the channel's lattice and spin–orbit shift and the permittivity, which are VASP's. The interfaces are abrupt, with no interlayer. A stack has a gap if r²SCAN gives it over 0.3 eV at its one k-point. The others are averaged in, and the barriers are unsound if they are the majority. The optical permittivity is from r²SCAN in VASP.", "check_against_measurements": {"summary": "Barriers for holes were compared with 18 photoemission values from three groups, mostly of simple oxides on GaN. A change of insulator within one group's values was 0.63 eV off, against 1.03 eV for predicting no change, but among the metal oxides alone it was hardly better than predicting no change. Barriers for electrons failed the same check (1.6 eV off, no better than no change), and oxynitrides, the interface's own dipole and the other properties are unchecked.", "properties": {"barrier for holes": {"bar": "missed, with an error in a change of 0.63 eV, where 0.5 was allowed and predicting no change gives 1.03", "least_change_taken_as_resolved": "0.65 eV"}}, "failed": {"barrier for electrons": "an error in a change of 1.63 eV, against a bar of 0.50 and 1.60 for predicting no change"}}, "known_limit": "Against 12 measured cases on GaN and SiC, ten of this method's conduction edges were within about 0.8 eV, as often high as low. MgO's was about 3 eV too low, and that of an oxide of Al and Ti 1.5 eV too high. So a change in the barrier for electrons between insulators was no better than predicting none.", "caveats": ["By our own rule, a cell is partly crystallised if its cations' strongest Bragg peak is over half a perfect crystal's. Glassy ones have 0.15 to 0.4 of it, and some lie between.", "The hybrid's gaps of these glasses can miss those of real films by about 2 eV either way. Silica's is 9.9 eV against a measured 8.9 (Afanas'ev and Stesmans, 2000), and MgO's barriers on GaN are 2.3 eV for holes and 0.1 for electrons, against a measured 1.2 and 2.8 (Supardan and colleagues, 2019)."], "percent_of_stacks_with_a_gap": 100.0, "channel_gap_ev": 3.137, "values": {"electron_barrier_ev": 0.372, "hole_barrier_ev": 2.254, "insulator_gap_ev": 5.763, "density_g_cm3": 7.138, "optical_permittivity": 3.816}, "standard_errors_of_sampling": {"electron_barrier_ev": 0.122, "hole_barrier_ev": 0.103, "insulator_gap_ev": 0.064, "density_g_cm3": 0.068, "optical_permittivity": 0.031}, "partly_crystallised_but_counted_with_the_rest": {"stacks": "4 of 10", "cells_of_the_glass": "0 of 6"}, "definitions": "The barrier for holes is the channel's valence edge less the insulator's, and that for electrons is the insulator's conduction edge less the channel's. By our own rule, the glass's valence edge passes over one filled level for every 20 anions, which in oxides usually puts it 0.2 to 0.7 eV under the highest, and with nitrogen can put it further. Its conduction edge passes over up to as many empty levels that are spread over fewer than ten atoms.", "run_times": ["r²SCAN and HSE06 on the channel's crystal in our DFT code (8 atoms): 8 s on 16 vCPUs (Intel Xeon).", "melt, quench and vibrations of the glass with PET-MAD, 6 runs (100 atoms): 1,513 to 2,542 s each on 4 vCPUs (AMD EPYC).", "r²SCAN relaxation of the glass in our DFT code, 6 runs (100 atoms): 186 to 622 s each on 16 vCPUs (AMD EPYC, Intel Xeon).", "levels of the glass in our DFT code, once with HSE06 and twice with dielectric-dependent PBE0, 6 runs (100 atoms): 403 to 623 s each on 16 vCPUs (AMD EPYC).", "melt and quench of the insulator on the channel with PET-MAD, 10 runs (275 atoms): 1,389 to 2,913 s each on 16 vCPUs (AMD EPYC).", "r²SCAN relaxation of the stack in our DFT code, 10 runs (371 atoms): 199 to 428 s each on 16 vCPUs (AMD EPYC, Intel Xeon)."]}